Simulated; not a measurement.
{"subject": "Segregation of Al in place of Si to the coincidence interface of Si-terminated CoSi2(111) with β-Si3N4(0001)", "series": ["Guests in place of Si at the coincidence interface of Si-terminated CoSi2(111) with β-Si3N4(0001), in which the guest changes", "Al in place of Si at the interfaces of CoSi2 (fluorite), in which the other material or the faces that meet changes"], "method": "Plane-wave PAW r²SCAN, at a cutoff of 510 eV, with no spin–orbit coupling, zero-point energy or entropy. The periodic cell has 116 sites and one guest for every 0.49 nm² of the interface, 7.5 Å from its images. Its size is fixed, and its second interface, whose atoms are held, is 15.3 Å away across the CoSi2. The learned potential PET-MAD proposed forms at the interface from 36 starts. r²SCAN relaxed 4 of those forms, mostly the likeliest to be lowest. The perfect crystal, in a cell of 96 sites, was searched likewise. Throughout, the perfect crystal included, the guest replaces one Si atom. It may prefer another sort of site, which isn't compared here. A guest beside a vacancy wasn't tried, and a large one may lie lower there. Nor was it tried on the sites of the Si3N4 or inside that, where it may lie lower. Relaxations ran to 0.015 eV/Å, looser than the program's default, on 6 k-points with a Gaussian smearing of 0.25 eV. Each energy is a single point on 42 k-points, at a smearing of 0.15 eV, with a search for lower electronic states, extrapolated to no smearing. In those the program solves a few k-points and interpolates to the rest, which isn't its default, and the search's trials take a coarser mesh. The other cells' meshes are about as dense. The other methods are such single points on r²SCAN's lowest structures, scaled to their own volume of CoSi2: PBEsol (480 eV, lengths × 0.9993) and RPBE (480 eV, lengths × 1.0144). Neighbours are an element's atoms up to 1.25 times as far as its nearest. A segregation energy is a form's energy less that of the guest's lowest form in the perfect crystal, so a negative one means that the interface binds it. Whether the guest would dissolve or precipitate isn't tested.", "known_errors": "In our tests on 6 cases at interfaces, twice the area moved the lowest segregation energy by 0.04 eV on average (8% of the mean size, and at most 0.11 eV), and the change in the work of separation by 0.07 eV on average (8% of the mean size, and at most 0.18 eV). Harder searches on other potentials found a form over 0.05 eV lower, in the bulk or at the interface, in none of 20 random cases, and on the faces in 4 of 20. None of those tests had a compound wire or SiO2. ", "lab_check": "Too few measurements could be compared to pass or fail our segregation energies at interfaces. Against the only one, a loosely measured enthalpy at Al's interface with Al₂O₃, r²SCAN bound the guest too weakly, by 57% of the measured size.", "clean_interface": {"method": "r²SCAN", "surface_cells_of_wire_and_partner": [4, 1], "angle_between_their_shortest_lattice_vectors_deg": 0.0, "wire_strain_percent": 0, "partner_principal_strains_percent": [-1.2, -1.2], "wire_thickness_A": 15.3, "partner_thickness_A": 11.9, "wire_atoms_in_a_full_layer": 12, "wire_atoms_added_at_the_interface": 0, "wires_outer_layers": [{"atoms": 12, "spacing_from_the_partners_first_layer_A": 2.38}], "pairs_across_the_interface": {"Co-N": {"shortest_A": 2.93}, "Co-Si": {"shortest_A": 2.3, "within_2.84_A": {"pairs_per_nm2": 6.1, "mean_A": 2.3}}, "Si-N": {"shortest_A": 1.77, "within_2.18_A": {"pairs_per_nm2": 8.2, "mean_A": 1.8}}, "Si-Si": {"shortest_A": 2.6, "within_2.66_A": {"pairs_per_nm2": 6.1, "mean_A": 2.6}}}, "a_layer_of_the_wire": "It has 3 planes, over which its values are means. The outermost plane is 1.64 Å from the partner's first layer.", "work_of_separation_J_m2": 3.08, "work_of_parting_one_layer_within_the_wire_J_m2": 3.13, "found_by": "learned potentials' searches over translations and the number of the wire's formula units, with the lowest forms relaxed in r²SCAN. The orientation and termination were chosen, and the interface was kept sharp."}, "doubts": ["Some of these results are doubtful; see the notes after them."], "in_the_perfect_crystal": [{"form": "in place of Si", "r²SCAN": {"site_without_the_guest": {"neighbours": "4 Co at a mean 2.30 Å and 6 Si at a mean 2.66 Å", "Voronoi_volume_A3": 13.5}, "guest_to_neighbours_A": {"Co": [2.37, 2.37, 2.37, 2.37], "Si": [2.65, 2.66, 2.66, 2.66, 2.66, 2.66]}, "guest_Voronoi_volume_A3": 13.9, "largest_move_of_the_host_A": 0.07, "guest_Bader_charge_e": 2.2}}], "at_the_interface": [{"form": "in place of Si, 0.7 Å from the plane", "such_places_per_nm2": 6.13, "r²SCAN": {"site_without_the_guest": {"neighbours": "1 N at a mean 1.77 Å and 3 Co at a mean 2.32 Å", "Voronoi_volume_A3": 13.2}, "guest_to_neighbours_A": {"N": [1.84], "Co": [2.31, 2.49, 2.5], "Si": [2.51, 2.7, 2.79, 2.82, 2.91, 3.07]}, "guest_Voronoi_volume_A3": 14.2, "largest_move_of_the_host_A": 0.16, "guest_Bader_charge_e": 2.22, "segregation_energy_eV": -0.34}}, {"form": "in place of Si, 2.3 Å from the plane", "such_places_per_nm2": 6.13, "r²SCAN": {"site_without_the_guest": {"neighbours": "4 Co at a mean 2.31 Å and 6 Si at a mean 2.65 Å", "Voronoi_volume_A3": 13.2}, "guest_to_neighbours_A": {"Co": [2.32, 2.33, 2.38, 2.55], "Si": [2.47, 2.55, 2.6, 2.66, 2.71, 2.91]}, "guest_Voronoi_volume_A3": 13.7, "largest_move_of_the_host_A": 0.17, "guest_Bader_charge_e": 2.19, "segregation_energy_eV": -0.09}}, {"form": "in place of Si, 2.2 Å from the plane (the roomiest site)", "such_places_per_nm2": 2.04, "r²SCAN": {"site_without_the_guest": {"neighbours": "4 Co at a mean 2.31 Å and 6 Si at a mean 2.66 Å", "Voronoi_volume_A3": 13.6}, "guest_to_neighbours_A": {"Co": [2.35, 2.35, 2.35, 2.41], "Si": [2.64, 2.64, 2.64, 2.66, 2.66, 2.66]}, "guest_Voronoi_volume_A3": 13.8, "largest_move_of_the_host_A": 0.09, "guest_Bader_charge_e": 2.22, "segregation_energy_eV": -0.05}}, {"form": "in place of Si, 1.1 Å from the plane (the tightest site)", "such_places_per_nm2": 2.04, "r²SCAN": {"site_without_the_guest": {"neighbours": "1 N at a mean 1.86 Å, 3 Co at a mean 2.24 Å and 6 Si at a mean 2.55 Å", "Voronoi_volume_A3": 11.5}, "guest_to_neighbours_A": {"N": [1.93], "Co": [2.3, 2.3, 2.3], "Si": [2.5, 2.51, 2.51, 2.6, 2.6, 2.6]}, "guest_Voronoi_volume_A3": 11.9, "largest_move_of_the_host_A": 0.07, "guest_Bader_charge_e": 2.3, "segregation_energy_eV": -0.04}}], "lowest_form": {"segregation_energy_eV": {"r²SCAN": -0.34, "PBEsol": -0.24, "RPBE": -0.24}, "agreement": "The methods agree on the sign. In r²SCAN, PBEsol and RPBE the interface binds the guest. They span 0.10 eV, or 29% of the largest."}, "cohesion": {"method": "The cell is parted between its two materials by 13 Å of vacuum, with a dipole correction, and relaxed. The change in the work of separation is the guest's energy on the faces less that in its lowest form at the interface (Rice and Wang's measure), so a positive one strengthens it and a negative one embrittles it. This is ideal brittle parting, with no plasticity, and it matters only as far as the guest gathers there. r²SCAN relaxed 5 of the potential's forms on the faces. The two materials stay joined at the cell's second interface.", "lab_check": "This sort missed its lab check, of the sign of a guest's effect on adhesion. With the guest in the lowest form that counted on either face, r²SCAN (in some cases r²SCAN+rVV10) had the right sign in 12 of 13 cases where it lowers a measured adhesion, and in 6 of 11 where it raises one (3 of 11 before we found values on oxides' faces unsound, and stopped counting them). With the guest kept on the wire's face those were 9 of 13 and 9 of 11. Most of the measurements are loose, and a bare face can be far more reactive than a real one.", "doubts": ["Some of these results are doubtful; see the notes after them."], "with_the_guest_on_the_face_of_the_wire": {"form": "in place of Si, 2.9 Å beneath the outermost plane of the face of CoSi2", "r²SCAN": {"site_without_the_guest": {"neighbours": "4 Co at a mean 2.30 Å and 6 Si at a mean 2.66 Å", "Voronoi_volume_A3": 13.5}, "guest_to_neighbours_A": {"Co": [2.37, 2.37, 2.37, 2.37], "Si": [2.63, 2.64, 2.64, 2.68, 2.68, 2.69]}, "guest_Voronoi_volume_A3": 14.0, "largest_move_of_the_host_A": 0.11, "guest_Bader_charge_e": 2.21, "change_in_work_function_eV": 0.0, "segregation_energy_eV": -0.05}, "change_in_work_of_separation_eV_per_guest": {"r²SCAN": 0.29, "PBEsol": 0.21, "RPBE": 0.21}}, "with_the_guest_on_the_face_of_the_other_material": {"form": "in the outermost plane of the face of Si3N4, with one Si site left empty on the other face", "r²SCAN": {"site_without_the_guest": {"neighbours": "3 Co at a mean 2.27 Å and 3 Si at a mean 2.60 Å"}, "guest_to_neighbours_A": {"N": [1.84, 1.86, 2.29], "Si": [2.31, 2.48]}, "largest_move_of_the_host_A": 1.07, "guest_Bader_charge_e": 2.26, "change_in_work_function_eV": -0.57}}, "notes_on_the_results": {"doubts": ["Relaxed again without the guest, the host of the form on the Si3N4 ends in another form, 0.78 eV below the clean parted cell in r²SCAN. The guest's energies there count from that host. If it takes that form only once the guest has gone, they're too high by as much.", "So its faces are metastable, and the value of a guest that disturbs them is unsure by up to about 0.8 eV.", "The bare Si3N4 is rough and soft. "]}}, "structure": {"about": "The lowest form at the interface, relaxed in r²SCAN, in Å, from the guest outwards. The interface is normal to z.", "cell": [[7.517, 0.0, 0.0], [-3.759, 6.51, 0.0], [3.759, -2.17, 27.273]], "atoms": "Al 0.00 0.00 0.00; N -0.84 0.01 1.63; Co 1.93 0.94 -0.86; Co 0.20 -2.27 -1.01; Co -1.89 1.42 -0.81; Si -1.63 -0.95 -1.65; Si 0.15 2.21 -1.55; Si 2.23 0.82 1.46; Si -2.14 1.09 1.49; Si 2.11 -1.18 -1.62; Si -0.04 -0.42 3.04; N 1.52 0.30 2.99; Si -3.59 0.04 -0.39; N 0.13 -2.12 3.04; Si 2.19 -3.04 0.00; Si -1.75 1.15 -3.15; N 2.47 -2.39 1.61; Si 1.97 1.07 -3.18; Si 0.13 -2.16 -3.26; N -3.64 0.06 1.47; N -2.25 1.98 2.99; Co -1.72 -1.02 -3.91; Si 1.67 -2.83 3.05; Co 0.13 2.20 -3.91; Si -1.25 -3.10 3.03; Co 2.04 -1.11 -3.90; N -0.85 0.07 4.50; Si 4.06 -1.75 1.48; Si 0.16 0.02 -4.70; Si -3.83 2.14 -1.71; Co 4.17 -2.14 -0.79; Si 2.32 0.74 4.45; Si -2.25 1.06 4.46; Si 3.95 -2.16 -3.12; N 2.52 -2.36 4.48; N 2.49 2.45 4.47; Co -3.67 2.17 -3.95; N -5.04 2.52 1.58; N 3.89 0.05 4.44; Si -3.63 0.01 -4.69; Si -0.06 -0.42 5.95; Si -1.76 3.25 -4.71; N 4.86 -2.12 2.99; N 1.51 0.28 5.92; Si -5.40 3.12 -0.05; Si 4.08 -1.65 4.46; N 0.13 -2.12 5.95; Si -1.74 -1.05 -6.22; Si 0.13 2.20 -6.22; Si 2.02 -1.07 -6.22; N -2.23 2.00 5.92; Si 1.71 -2.80 5.94; Si -1.24 -3.15 5.94; Co 0.14 0.03 -6.98; N -0.85 0.06 7.41; Si -3.63 2.20 -6.24; Si 2.32 0.72 7.38; Si -2.25 1.07 7.38; Co -3.63 0.02 -6.99; Co -1.74 3.28 -7.00; N 4.88 -2.14 5.92; Si -5.53 3.30 -4.70; Si -1.74 1.11 -7.76; Si 0.14 -2.14 -7.76; Si 2.01 1.11 -7.76; N 2.52 -2.36 7.40; N 2.50 2.44 7.40; N 3.90 0.05 7.38; Si 4.10 -1.66 7.38; Si -0.05 -0.42 8.86; Si 3.90 -2.14 -7.76; N 1.51 0.29 8.84; N 0.14 -2.12 8.88; Si 0.11 0.03 -9.28; N -2.22 1.99 8.85; Si 1.70 -2.81 8.86; Co -5.50 3.28 -6.99; Si -3.62 0.04 -9.29; Si -1.72 3.32 -9.28; Co -1.77 1.16 -10.06; Co 0.14 -2.13 -10.07; Co 2.00 1.08 -10.06; N 4.88 -2.14 8.84; N -0.83 0.04 10.33; Si -2.23 1.03 10.28; Si 2.35 0.75 10.28; N 2.50 -2.37 10.33; Si 0.14 2.20 -10.74; N 3.90 0.04 10.29; Si -1.70 -1.01 -10.83; Co 3.95 -2.12 -10.07; Si 2.03 -1.10 -10.83; Si 4.05 -1.65 10.28; Si -5.48 3.27 -9.28; Si 6.28 -3.14 8.86; Si -3.67 2.22 -10.83; N 1.56 0.33 11.72; Si -0.02 -0.31 11.84; N 0.14 -2.13 11.84; N -2.20 1.92 11.72; Si 1.79 -2.89 11.84; Si 1.94 0.98 -12.32; Si -1.83 1.27 -12.32; Si 0.14 -2.13 -12.42; N 6.27 -4.05 10.33; N 4.82 -2.12 11.72; Si -3.45 -2.12 -12.32; Co 0.14 2.21 -13.00; Co -1.59 -0.82 -13.17; Co 2.14 -1.28 -13.17; Si 1.92 0.96 13.34; Si -1.84 1.30 13.34; Si 6.17 -3.17 11.84; Co -3.89 2.23 -13.17; Si -3.62 0.04 -13.57; Si 4.10 -2.12 13.34"}, "notes_on_the_results": {"doubts": ["This cell is only 7.5 Å wide, so its energies depend on the coverage. "]}, "run_times": ["relaxations with the learned potential PET-MAD, which propose the guest's sites, 3 runs (96 to 116 atoms): 41 to 222 s each on 16 vCPUs (AMD EPYC, Intel Xeon).", "r²SCAN relaxation, 16 runs (96 to 116 atoms): 70 to 1,507 s each on 8 vCPUs (AMD EPYC, Intel Xeon).", "r²SCAN single point, with a search for lower electronic states, in the DFT code, 7 runs (96 to 116 atoms): 477 to 968 s each on 8 vCPUs (AMD EPYC).", "PBEsol stresses of the perfect crystal, for its lattice, in the DFT code (3 atoms): 6 s on 16 vCPUs (AMD EPYC).", "PBEsol single point, with a search for lower electronic states, in the DFT code, 5 runs (96 to 116 atoms): 275 to 598 s each on 8 vCPUs (AMD EPYC, Intel Xeon).", "RPBE stresses of the perfect crystal, for its lattice, in the DFT code (3 atoms): 6 s on 16 vCPUs (AMD EPYC).", "RPBE single point, with a search for lower electronic states, in the DFT code, 5 runs (96 to 116 atoms): 224 to 1,280 s each on 8 vCPUs (AMD EPYC, Intel Xeon).", "r²SCAN single point, with a search for lower electronic states, in the DFT code (116 atoms): 40 s on one H200.", "r²SCAN single point, with a search for lower electronic states, in the DFT code, 4 runs (116 atoms): 33 to 62 s each on one H100.", "PBEsol single point, with a search for lower electronic states, in the DFT code, 2 runs (116 atoms): 19 to 28 s each on one H100.", "RPBE single point, with a search for lower electronic states, in the DFT code, 2 runs (116 atoms): 25 to 26 s each on one H100.", "PBEsol single point, with a search for lower electronic states, in the DFT code (116 atoms): 23 s on one H200.", "RPBE single point, with a search for lower electronic states, in the DFT code (116 atoms): 22 s on one H200."]}